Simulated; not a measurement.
{"formula": "LiAgPdF5", "space_group": "C2/c", "property": "orbital make-up of the electronic states", "method": {"name": "r²SCAN, with Löwdin's projections of the states", "program": "our DFT code", "known_error": "In our tests on 61 crystals, our DFT code and VASP agreed within 0.05 eV on a centre and 1 point on a share nine times in ten, but another choice of orbitals often changes a share by 10 to 60% of itself, and typically moves a centre by 0.1 eV, or by 0.3 for an early metal's d and 0.7 for a metal's p."}, "notes": ["Our DFT code projects the states on free atoms' orbitals, made orthogonal by Löwdin's method, and our own script averages over energy, so counts and shares are approximate.", "A shell's centre is the mean energy of the middle 80% of its filled states, over all its element's atoms, and its marks are the means around their 10% and 90% points. Its count includes its share of the bonds, so a formally empty shell has one too.", "What a shell has below the lowest energy that is counted, as in the 2s bands of N, O and F, is left out, so its count can be short.", "Energies are from the valence-band top, and states are counted down to −12 eV. A shell may have gaps between its marks, so its centre is a mean and needn't be a level. Weight in a distant band can pull a mark far out, and the centre too.", "The shares of the highest filled and the lowest empty state are means over any states that are degenerate with them. Those within 0.3 eV can differ, since a flatter band nearby can outweigh that state.", "The rest of the states lies in shells that aren't named, such as most elements' outer s, or in no orbital, as between the atoms. Most metals' empty p shells aren't projected on, so their neighbours' counts and shares take in part of that weight.", "The remaining notes are on the crystal's structure and ground state.", "r²SCAN can choose the wrong magnetic order, or give one to a crystal that really has none."], "caution": "The crystal's structure or ground state is in some doubt; see the notes after the results.", "structure": {"cell": {"a": 6.941, "b": 8.996, "c": 7.975, "beta": 114.81}, "sites": [["Li", "4e", 0, 0.0573, 0.25], ["Ag", "4e", 0, 0.4175, 0.25], ["Pd", "4c", 0.25, 0.25, 0], ["F", "4e", 0, 0.674, 0.25], ["F", "8f", 0.0386, 0.1959, 0.0922], ["F", "8f", 0.2431, 0.0513, 0.8933]], "relaxed_in": "r²SCAN", "starting_structure": "a calculated one from the Alexandria database"}, "values": {"filled_shells": {"Ag 4d": {"electrons_per_atom": 9.9, "centre_eV": -1.05, "lower_mark_eV": -2.5, "upper_mark_eV": -0.6}, "Pd 4d": {"electrons_per_atom": 7.9, "centre_eV": -3.22, "lower_mark_eV": -6.5, "upper_mark_eV": -1.0}, "F 2p": {"electrons_per_atom": 5.6, "centre_eV": -4.38, "lower_mark_eV": -6.1, "upper_mark_eV": -2.2}}, "shares_within_0.3_eV_of_the_valence_band_top_percent": {"Pd 4d": 38, "F 2p": 33, "Ag 4d": 25, "the rest": 4}, "shares_within_0.3_eV_of_the_conduction_band_bottom_percent": {"Pd 4d": 54, "F 2p": 39, "Ag 4d": 2, "the rest": 5}, "shares_of_the_highest_filled_state_percent": {"Pd 4d": 46, "F 2p": 39, "Ag 4d": 11, "the rest": 4}, "shares_of_the_lowest_empty_state_percent": {"Pd 4d": 55, "F 2p": 38, "Ag 4d": 2, "the rest": 5}}, "ground_state": {"method": "r²SCAN", "program": "our DFT code", "energy_above_hull_meV_per_atom": 28, "magnetic_order": "antiferromagnetic"}, "notes_on_the_results": {"notes": ["The remaining notes are on the crystal's structure and ground state.", "Without a U, the gap in r²SCAN of a compound with moments on an open d shell can be several times too narrow."]}, "run_times": {"this_property": ["Our DFT code, r²SCAN single point with density of states (16 atoms, 100 k-points, 968-point k-mesh for the density of states, spin-polarised): 71 s on 16 vCPUs (AMD EPYC)."]}}